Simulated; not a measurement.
{"formula": "ScCu2Zn5", "space_group": "Immm", "property": "orbital make-up of the electronic states", "method": {"name": "r²SCAN, with Löwdin's projections of the states", "program": "our DFT code", "known_error": "In our tests on 61 crystals, our DFT code and VASP agreed within 0.05 eV on a centre and 1 point on a share nine times in ten, but another choice of orbitals often changes a share by 10 to 60% of itself, and typically moves a centre by 0.1 eV, or by 0.3 for an early metal's d and 0.7 for a metal's p."}, "notes": ["Our DFT code projects the states on free atoms' orbitals, made orthogonal by Löwdin's method, and our own script averages over energy, so counts and shares are approximate.", "A shell's centre is the mean energy of the middle 80% of its filled states, over all its element's atoms, and its marks are the means around their 10% and 90% points. Its count includes its share of the bonds, so a formally empty shell has one too.", "In our tests against measurement (in arXiv:1505.05245 and arXiv:2007.11150), r²SCAN put the d states of Zn and Cd 1.6 to 3.2 eV too high.", "Energies are from the Fermi level, and states are counted down to −12 eV, or −17 for Sc 3d and Zn 3d. A shell may have gaps between its marks, so its centre is a mean and needn't be a level. Weight in a distant band can pull a mark far out, and the centre too.", "Densities of states are of both spins, and are converged to about 5%, except beside narrow peaks and in dips. Those at the Fermi level are averaged over about 0.1 eV, so beside a steep edge they take in its tail.", "The d shell of Sc is wide enough to take in part of the neighbours' states, so its weight in the filled states and at the Fermi level can be too high."], "caution": "Some of these results are doubtful; see the notes after them.", "structure": {"cell": {"a": 3.062, "b": 7.851, "c": 9.709}, "sites": [["Sc", "2a", 0, 0, 0], ["Cu", "4j", 0.5, 0, 0.2442], ["Zn", "2d", 0.5, 0, 0.5], ["Zn", "8l", 0, 0.2179, 0.3623]], "relaxed_in": "r²SCAN", "starting_structure": "a calculated one from the Alexandria database"}, "values": {"filled_shells": {"Sc 3d": {"electrons_per_atom": 2.2, "centre_eV": -1.78, "lower_mark_eV": -5.1, "upper_mark_eV": -0.3}, "Cu 3d": {"electrons_per_atom": 9.8, "centre_eV": -3.35, "lower_mark_eV": -4.2, "upper_mark_eV": -2.6}, "Zn 3d": {"electrons_per_atom": 10.0, "centre_eV": -7.57, "lower_mark_eV": -8.2, "upper_mark_eV": -7.1}}, "states_at_the_fermi_level_per_eV_per_atom": 0.35, "mean_states_per_eV_per_atom_in_ranges_from_the_fermi_level": {"−1.5 to 0 eV": 0.38, "−0.3 to 0 eV": 0.35, "0 to 0.3 eV": 0.31, "0 to 1.5 eV": 0.31}, "shares_at_the_fermi_level_percent": {"Sc 3d": 32, "Cu 3d": 5, "Zn 3d": 1, "the rest": 61}, "states_at_the_fermi_level_per_eV_per_atom_of_its_element": {"Sc 3d": 0.9, "Cu 3d": 0.075, "Zn 3d": 0.007}}, "ground_state": {"method": "r²SCAN", "program": "our DFT code", "energy_above_hull_meV_per_atom": 61, "magnetic_order": "none"}, "notes_on_the_results": {"notes": ["Within 1.5 eV of the Fermi level the density of states, per eV and atom and averaged over about 0.1 eV, is highest (0.45) at −1.05 eV. Within 1.5 eV of the Fermi level it is lowest (0.26) at +0.40 eV.", "The rest of the states lies in shells that aren't named, such as most elements' outer s, or in no orbital, as between the atoms. At the Fermi level it is so large that the named shells are a poor description. Most metals' empty p shells aren't projected on, so their neighbours' counts and shares take in part of that weight."]}, "run_times": {"this_property": ["Our DFT code, r²SCAN single point with density of states (8 atoms, 12×12×12 k-mesh, 23×23×23 k-mesh for the density of states): 69 s on 16 vCPUs (AMD EPYC)."]}}